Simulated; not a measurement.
{"formula": "BeCdSn2As4", "space_group": "I-4", "property": "large polarons", "method": {"name": "r²SCAN+rVV10, by Fröhlich's model and Feynman's solution of it, from the band masses, the Born charges and the vibrations at Γ, with the response to a field in r²SCAN", "program": "dft", "known_error": "In our tests on six simple semiconductors and halides, the electrons' coupling lay within 20% of the value that follows from measurements in five (listed by Devreese, arXiv:cond-mat/0004497) and was half of it in CuCl (whose measured phonon we took from memory), and holes, edges of d or f bands and compounds of Pb, Bi or Po weren't tested."}, "notes": ["Spin–orbit coupling is left out. Where an edge is made of the levels of Sn or As, other than s levels, it can change that carrier's mass severalfold, and the other values change with the mass.", "Masses are in electron masses, at the polar phonons' energy from each band edge, and α is the Fröhlich coupling. The model leaves out short-range forces, which can trap a carrier whatever its α.", "The remaining notes are on the crystal's structure and ground state.", "With spin–orbit coupling a gap in r²SCAN+rVV10 is usually too narrow, so it needn't be nearer the real one than the gap without."], "caution": "Some of these results are doubtful; see the notes after them.", "structure": {"cell": {"a": 5.817, "c": 11.733}, "sites": [["Be", "2a", 0, 0, 0], ["Cd", "2c", 0, 0.5, 0.25], ["Sn", "2b", 0, 0, 0.5], ["Sn", "2d", 0, 0.5, 0.75], ["As", "8g", 0.2238, 0.2248, 0.8854]], "relaxed_in": "r²SCAN+rVV10", "starting_structure": "a calculated one from the Open Quantum Materials Database"}, "values": {"electron_frohlich_coupling": 0.06, "electron_polaron_binding_meV": 1.7, "electron_polaron_mass_m_e": 0.055, "hole_frohlich_coupling": 0.137, "hole_polaron_binding_meV": 3.8, "hole_polaron_mass_m_e": 0.29, "mean_longitudinal_polar_phonon_meV": 27}, "ground_state": {"method": "r²SCAN+rVV10", "program": "dft", "energy_above_hull_meV_per_atom": 22, "magnetic_order": "none"}, "notes_on_the_results": {"notes": ["ε∞ is 12.96 and ε₀ is 15.2, and 1/ε∞ − 1/ε₀, as a mean over directions, is 0.0115. The longitudinal polar modes that screen most lie between 12 and 56 meV. One mean stands for them only roughly.", "Electrons, at Γ: the conductivity mass is 0.055, and α uses ⟨√m⟩² = 0.052. Summed over the polar modes, α is 0.06, and with a mean phonon of 27 meV the length √(ħ/2mω) is 51.4 Å. The polaron is bound by 1.7 meV, and its mass is 0.055.", "Holes, at Γ: the conductivity mass is 0.28, and α uses ⟨√m⟩² = 0.27, over 2 bands. Summed over the polar modes, α is 0.14, and with a mean phonon of 27 meV the length √(ħ/2mω) is 22.6 Å. The polaron is bound by 3.8 meV, and its mass is 0.29. With the band's anisotropy, the coupling adds to the polaron's mass, to first order, as α = 0.18 would in a round band. By direction and band, the masses run from about 0.038 to 2.7 or more, so one mass stands for them only roughly.", "Each band within 0.12 eV of an edge is calculated out to 0.4 Å⁻¹ from it, and interpolated smoothly between the calculated directions. The conductivity mass is from the carriers' mean squared speed in those bands, by Boltzmann's weights. Their kT is set to two fifths of the phonons' energy, so that a parabolic band's current would be carried at that energy.", "For the coupling and the range of masses, a band is taken as a parabola in each direction, which understates α and the polaron's mass where it flattens further out. Where it doesn't reach the phonons' energy, the parabola is fitted where it comes nearest to that, and is rough. In the coupling, a split-off band counts by its Boltzmann factor at 300 K, or is left out if it's over 0.04 eV away and flat in some direction. A polaron's mass is the conductivity mass times the factor that Feynman's whole solution gives for the ellipsoid that best fits its band.", "With so narrow a calculated gap, ε∞ and a light band's mass can be far off, and the polarons' values with them.", "The remaining notes are on the crystal's structure and ground state.", "In r²SCAN+rVV10, a gap as narrow as this crystal's is often half the real one, or less."]}, "run_times": {"this_property": ["r²SCAN+rVV10 finite-difference Γ-point phonons with their ground state (8 atoms, 200 k-points): 2.3 min on 16 vCPUs (AMD EPYC).", "r²SCAN DFPT permittivity and Born charges with their ground state (8 atoms, 200 k-points, further k-points of its own for the field's response): 1.8 min on 16 vCPUs (AMD EPYC).", "r²SCAN+rVV10 single point with band energies, 3 runs (8 atoms, 128 k-points): from 12 s (bands at 5 k-points) to 46 s (bands at 169 k-points) on 4 vCPUs, summing to 80 s.", "Together these used 70 vCPU-minutes."]}}